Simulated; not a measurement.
{"material": "amorphous Si₉₂Ca₈ oxynitride with 28% N", "family": "silicate glasses and oxynitrides", "design": {"base": "Si", "second": "Ca", "second_percent": 8, "third": null, "third_percent": 0, "fourth": null, "fourth_percent": 0, "nitrogen": 28}, "nominal_atomic_percent": {"Ca": 2.98, "N": 17.57, "O": 45.18, "Si": 34.27}, "method": "One cell of this glass, which learned potentials quenched from the melt and DFT then relaxed. One cell's values scatter about the glass's. Springs kept the hot anions from pairing. So fast a quench leaves more disorder than a real glass has, and the composition may really crystallise or unmix. VASP then calculated the cells in r²SCAN+rVV10 at one k-point, without spin. A learned potential proposes how the ions follow a strain or a field, and directions in which it slides are pinned. That can leave one cell's modulus a fifth too high. The moduli are Voigt's averages, an upper bound. Neighbours are counted within 1.32 times the cation's usual distance to its three nearest anions, and their means are over the cations. The mean bond length averages each kind of bond's median. The formation energy is from the elements' crystals and molecules, with no correction. The electrons' responses are plain r²SCAN's. The spectrum is of independent electrons on a finer mesh, with the empty bands raised by HSE06's shift. Tauc's line is fitted where α is 30,000 to 200,000 per cm, and no gap is given where it ends well below the cells' lowest transitions. The index is at 633 nm, from ε∞ in a finite field, with that spectrum's dispersion.", "check_against_measurements": {"summary": "Against measurements on dense films and bulk glasses of oxides and oxynitrides, this method's mean error, and its root-mean-square error in a change, were: density 1% low and 5% (45 cases); Young's modulus 18% low and 21% (29 cases); index 1% high and 3% (34 cases); dielectric constant κ 3% low and 37% (76 cases); Tauc gap 13% low and 23% (31 cases, and 1 with no value). Over amorphous materials of all sorts, they were 1% high and 2% for 50 bond lengths, and 1% high and 13% for 53 coordination numbers. No formation energy or thermal conductivity was compared.", "properties": {"density": {"bar": "met", "least_change_taken_as_resolved": "12%"}, "Young's modulus": {"bar": "missed, with an error in a change of 21% (23% among films), against a bar of 11% and 64% for predicting no change", "least_change_taken_as_resolved": "26%"}, "refractive index": {"bar": "missed, with an error in a change of 4.1% among films, against a bar of 3.5% and 19% for predicting no change", "least_change_taken_as_resolved": "7%"}, "dielectric constant κ": {"bar": "missed, with an error in a change of 37% (45% among films), against a bar of 15% and 90% for predicting no change", "least_change_taken_as_resolved": "57%"}, "Tauc gap": {"bar": "missed, with an error in a change of 23%, against a bar of 9% and 39% for predicting no change", "least_change_taken_as_resolved": "26%"}, "mean bond length": {"bar": "missed, with an error in a change of 2.7% among films, against a bar of 2% and 22% for predicting no change", "least_change_taken_as_resolved": "4%"}, "mean coordination number": {"bar": "missed, with an error in a change of 13% (15% among films), against a bar of 10% and 69% for predicting no change", "least_change_taken_as_resolved": "17%"}}}, "atoms_in_the_cell": {"Ca": 3, "N": 18, "O": 46, "Si": 35}, "density_g_per_cm3": 2.578, "youngs_modulus_gpa": 117.081, "mean_coordination": 4.158, "mean_bond_length_angstrom": 1.75, "formation_energy_ev_per_atom": -2.378, "bulk_modulus_gpa": 77.866, "shear_modulus_gpa": 46.855, "failures": [], "structure_from_the_learned_potential": {"cubic_cell_side_angstrom": 11.065, "positions_angstrom": {"Ca": [[9.631, 1.483, 7.251], [7.331, 8.779, 8.653], [5.668, 1.884, 0.715]], "N": [[8.54, 5.375, 8.477], [10.049, 2.142, 0.054], [6.881, 8.783, 6.359], [5.781, 4.617, 8.741], [6.01, 0.091, 7.479], [4.343, 4.555, 6.249], [1.835, 10.273, 0.24], [1.16, 3.069, 0.41], [7.872, 7.461, 3.938], [6.064, 4.107, 0.484], [6.309, 6.686, 1.599], [6.262, 6.054, 6.104], [2.296, 8.421, 8.654], [7.013, 9.362, 1.563], [8.128, 3.367, 9.915], [0.078, 2.746, 8.538], [2.502, 8.456, 4.095], [8.995, 6.913, 6.11]], "O": [[4.738, 10.172, 5.18], [2.034, 3.895, 7.073], [9.007, 3.825, 4.573], [0.881, 10.596, 4.758], [2.081, 6.051, 2.937], [8.394, 5.702, 0.27], [7.818, 0.779, 0.542], [8.183, 0.92, 9.072], [2.592, 3.881, 4.362], [0.366, 0.685, 1.805], [2.68, 10.818, 2.806], [9.504, 1.334, 4.755], [8.761, 10.848, 2.854], [3.89, 7.998, 6.171], [4.554, 5.47, 3.707], [10.055, 10.585, 6.853], [0.665, 8.671, 6.508], [4.81, 9.125, 8.343], [0.504, 9.906, 9.064], [3.261, 1.616, 0.985], [0.572, 9.29, 2.413], [10.585, 4.746, 10.263], [3.372, 10.929, 9.296], [3.326, 4.011, 1.822], [9.796, 10.006, 0.636], [6.523, 7.388, 10.028], [7.26, 2.721, 7.495], [6.022, 10.206, 10.151], [7.157, 0.154, 5.047], [4.663, 10.807, 1.179], [10.858, 5.183, 7.108], [10.461, 7.441, 8.414], [4.605, 8.419, 0.506], [4.18, 6.553, 8.152], [5.305, 8.212, 3.655], [6.343, 3.799, 4.52], [4.36, 5.992, 10.747], [7.547, 2.028, 3.189], [11.01, 6.958, 4.126], [3.698, 3.524, 10.347], [2.054, 6.097, 5.548], [9.835, 9.136, 4.684], [0.024, 2.921, 5.81], [10.814, 2.858, 2.914], [5.547, 1.434, 9.433], [7.856, 4.557, 2.449]], "Si": [[0.292, 10.261, 1.149], [6.719, 1.375, 8.306], [3.739, 8.054, 7.79], [0.627, 8.522, 8.121], [10.237, 2.778, 4.442], [2.088, 9.912, 9.609], [8.994, 4.895, 10.106], [8.356, 10.448, 1.358], [9.703, 6.236, 7.494], [0.04, 3.185, 10.14], [2.811, 3.134, 0.578], [5.153, 5.515, 7.411], [0.031, 2.208, 1.418], [6.198, 10.245, 5.987], [5.472, 7.089, 0.107], [8.184, 0.746, 3.993], [8.55, 1.798, 10.463], [7.342, 7.345, 5.681], [7.098, 5.226, 1.19], [4.978, 10.714, 8.886], [9.545, 7.552, 4.587], [2.725, 4.618, 5.829], [1.594, 6.941, 4.222], [0.456, 3.714, 7.237], [7.672, 3.588, 3.679], [5.413, 5.009, 5.017], [5.63, 9.652, 0.566], [4.136, 8.705, 4.729], [7.366, 4.057, 8.518], [10.85, 9.838, 5.732], [1.639, 9.813, 3.55], [6.682, 7.905, 2.745], [3.136, 4.851, 3.157], [5.001, 4.558, 10.329], [3.038, 0.025, 1.256]]}}, "structure_relaxed_by_dft": {"cubic_cell_side_angstrom": 11.045, "positions_angstrom": {"Ca": [[9.611, 1.48, 7.23], [7.307, 8.795, 8.632], [5.645, 1.88, 0.719]], "N": [[8.516, 5.381, 8.46], [10.023, 2.147, 0.062], [6.866, 8.773, 6.339], [5.77, 4.597, 8.72], [5.999, 0.092, 7.46], [4.332, 4.548, 6.238], [1.835, 10.248, 0.244], [1.157, 3.066, 0.408], [7.86, 7.437, 3.927], [6.061, 4.095, 0.48], [6.28, 6.674, 1.591], [6.256, 6.041, 6.1], [2.288, 8.42, 8.632], [6.998, 9.339, 1.556], [8.114, 3.363, 9.884], [0.069, 2.731, 8.525], [2.494, 8.445, 4.093], [8.984, 6.902, 6.094]], "O": [[4.716, 10.164, 5.173], [2.035, 3.902, 7.079], [8.999, 3.805, 4.592], [0.872, 10.59, 4.762], [2.095, 6.042, 2.92], [8.383, 5.687, 0.29], [7.795, 0.771, 0.535], [8.17, 0.919, 9.047], [2.592, 3.87, 4.35], [0.358, 0.683, 1.808], [2.681, 10.806, 2.815], [9.504, 1.317, 4.75], [8.75, 10.824, 2.838], [3.891, 7.972, 6.162], [4.572, 5.445, 3.694], [10.003, 10.55, 6.849], [0.652, 8.657, 6.497], [4.806, 9.116, 8.327], [0.493, 9.905, 9.053], [3.252, 1.612, 0.985], [0.561, 9.274, 2.42], [10.564, 4.746, 10.237], [3.36, 10.92, 9.275], [3.339, 3.994, 1.815], [9.778, 9.984, 0.619], [6.5, 7.393, 10.005], [7.267, 2.719, 7.459], [6.011, 10.19, 10.129], [7.142, 0.158, 5.028], [4.659, 10.794, 1.178], [10.829, 5.164, 7.088], [10.45, 7.421, 8.407], [4.578, 8.411, 0.499], [4.164, 6.535, 8.142], [5.296, 8.199, 3.651], [6.342, 3.765, 4.548], [4.343, 5.97, 10.721], [7.561, 2.028, 3.17], [10.991, 6.937, 4.104], [3.697, 3.503, 10.316], [2.045, 6.082, 5.533], [9.812, 9.119, 4.663], [0.044, 2.904, 5.809], [10.809, 2.862, 2.916], [5.54, 1.438, 9.412], [7.827, 4.573, 2.477]], "Si": [[0.292, 10.237, 1.147], [6.708, 1.379, 8.278], [3.733, 8.041, 7.781], [0.619, 8.513, 8.113], [10.237, 2.765, 4.443], [2.082, 9.899, 9.595], [8.972, 4.896, 10.089], [8.339, 10.42, 1.343], [9.684, 6.228, 7.481], [0.036, 3.182, 10.125], [2.806, 3.129, 0.568], [5.141, 5.503, 7.401], [0.032, 2.206, 1.417], [6.18, 10.233, 5.968], [5.444, 7.077, 0.101], [8.182, 0.738, 3.981], [8.533, 1.797, 10.442], [7.33, 7.333, 5.673], [7.079, 5.217, 1.198], [4.966, 10.707, 8.868], [9.527, 7.531, 4.57], [2.718, 4.606, 5.819], [1.593, 6.931, 4.204], [0.459, 3.704, 7.237], [7.666, 3.581, 3.689], [5.413, 4.988, 5.017], [5.62, 9.634, 0.563], [4.124, 8.69, 4.724], [7.359, 4.054, 8.49], [10.817, 9.821, 5.723], [1.631, 9.804, 3.554], [6.667, 7.886, 2.737], [3.147, 4.84, 3.144], [4.997, 4.538, 10.305], [3.032, 0.022, 1.261]]}}, "run_times": ["melt and quench on the learned potential PET-MAD-S 1.6, 6 runs (102 atoms): 6,523 to 6,989 s each on 4 vCPUs (AMD EPYC).", "r²SCAN+rVV10 relaxation in VASP, 6 runs (102 atoms): 207 to 605 s each on 16 vCPUs (AMD EPYC, Intel Xeon).", "r²SCAN response to a field in VASP, 4 runs (102 atoms): 798 to 1,768 s each on 16 vCPUs (AMD EPYC, Intel Xeon).", "r²SCAN+rVV10 force constants in VASP, 4 runs (102 atoms): 510 to 814 s each on 16 vCPUs (AMD EPYC, Intel Xeon).", "r²SCAN+rVV10 elastic constants in VASP, 6 runs (102 atoms): 644 to 1,007 s each on 16 vCPUs (AMD EPYC, Intel Xeon).", "HSE06 levels in VASP, 4 runs (102 atoms): 134 to 164 s each on 16 vCPUs (Intel Xeon).", "r²SCAN optical spectrum in VASP, 4 runs (102 atoms): 416 to 808 s each on 16 vCPUs (AMD EPYC, Intel Xeon)."]}